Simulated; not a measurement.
{"formula": "Ca3Pt5Al6", "space_group": "Pmmn", "property": "plasma frequency and Fermi velocity", "method": {"name": "r²SCAN", "program": "The DFT code and BoltzTraP2 26.3.1", "known_error": "In our tests on 28 metals, its plasma frequencies missed the measured ones by 13% in the median and were mostly too high, most of all in the magnets Fe and FeSn, at 1.7 and 2.6 times the measured."}, "notes": ["BoltzTraP2 interpolated the bands from 508 irreducible k-points. The sums over the Fermi surface are at 300 K, without spin–orbit coupling. The plasma frequency is Drude's, unscreened. All electrons are taken to have one mean free path λ, which isn't calculated. Correlations that make electrons heavier are left out."], "values": {"plasma_frequency_eV": 3.93, "rms_fermi_velocity_1e5_m_per_s": 5.01, "resistivity_times_mean_free_path_1e-16_ohm_m2": 17.0, "lowest_plasma_frequency_eV": 1.98, "highest_plasma_frequency_eV": 5.31, "resistivity_times_mean_free_path_along_best_axis_1e-16_ohm_m2": 9.89, "resistivity_times_mean_free_path_along_worst_axis_1e-16_ohm_m2": 60.4}, "structure": {"origin_choice": 2, "cell": {"a": 4.201, "b": 12.78, "c": 9.467}, "sites": [["Ca", "2a", 0.25, 0.25, 0.2325], ["Ca", "4e", 0.25, 0.5547, 0.2518], ["Pt", "2a", 0.25, 0.25, 0.6904], ["Pt", "4e", 0.25, 0.1345, 0.9584], ["Pt", "4e", 0.25, 0.5917, 0.6326], ["Al", "2b", 0.25, 0.75, 0.0809], ["Al", "2b", 0.25, 0.75, 0.4672], ["Al", "4e", 0.25, 0.0942, 0.5152], ["Al", "4e", 0.25, 0.565, 0.9183]], "relaxed_in": "r²SCAN", "starting_structure": "a calculated one from the Alexandria database"}, "ground_state": {"method": "r²SCAN", "program": "dft", "energy_above_hull_meV_per_atom": 18, "magnetic_order": "none"}, "notes_on_the_results": {"notes": ["The plasma frequency is 5.31 eV along a, 3.77 along b and 1.98 along c, with a root mean square of 3.93. On their own k-mesh, these sums have 0.43 states per eV and atom at the Fermi level.", "The resistivity times λ is 9.89 × 10⁻¹⁶ Ω m² along a, 17.0 along b and 60.4 along c, with a harmonic mean of 17.0."]}, "run_times": {"this_property": ["r²SCAN single point with band energies, 7 runs (28 atoms, 84 k-points): from 14 s (bands at 36 k-points) to 2.1 min (bands at 320 k-points) on 16 vCPUs, summing to 6.0 min.", "BoltzTraP2, band interpolation and Boltzmann transport, 4 runs (28 atoms, 16 bands): from 6 s (36 irreducible k-points) to 11 s (508 irreducible k-points) on 4 vCPUs (AMD EPYC), summing to 31 s.", "Together these used 98 vCPU-minutes."]}}